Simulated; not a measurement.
{"formula": "NbPt2Se3", "space_group": "P2_1/m", "property": "relaxed structure and formation energy", "method": {"name": "r²SCAN+rVV10", "program": "our DFT code", "known_error": "On layered crystals in our tests, it missed measured formation enthalpies by 0.08 eV per atom and volumes by 1.9% on average. Its competing phases and elements may have used any of our builds. Put on one zero, their energies agreed within 0.13 meV per atom in nine of ten, but about one magnetic run in fifty ended in another state."}, "notes": ["The values with spin–orbit coupling rest on a further run, with no atom moved. All the others leave it out. In our tests on six compounds, our DFT code and VASP differed by 0.01 eV per atom on average in the coupling's effect on the formation energy.", "The hull is built from a list of measured and predicted phases of these elements, in the same method. Most of those were relaxed by a learned potential and then loosely by DFT, which in a few left the potential's cell as it was.", "In our tests the cohesive energies of 22 transition metals missed by 0.4 eV per atom on average, and a compound carries its elements' errors in proportion.", "The states at the Fermi level are averaged over about 0.1 eV.", "A label such as Pt1 counts that element's sites, in the structure's order.", "The formation energy is relative to fcc Pt, bcc Nb and trigonal Se.", "Our list of phases has no other structure of this formula, so none was compared."], "caution": "Some of these results are doubtful; see the notes after them.", "structure": {"cell": {"a": 7.271, "b": 3.604, "c": 10.689, "beta": 112.65}, "sites": [["Pt", "2e", 0.067, 0.25, 0.4341], ["Pt", "2e", 0.499, 0.25, 0.092], ["Nb", "2e", 0.2671, 0.25, 0.7033], ["Se", "2e", 0.6424, 0.25, 0.8167], ["Se", "2e", 0.6739, 0.25, 0.4792], ["Se", "2e", 0.8809, 0.25, 0.1766]], "relaxed_in": "r²SCAN+rVV10", "before_relaxation": {"source": "a guess, made by putting other elements into a structure that a learned potential had relaxed, and scaling its cell", "space_group": "P2_1/m", "cell": {"a": 7.523, "b": 3.711, "c": 10.259, "beta": 106.91}, "sites": [["Pt", "2e", 0.0512, 0.25, 0.4323], ["Pt", "2e", 0.5917, 0.25, 0.0889], ["Nb", "2e", 0.2223, 0.25, 0.7042], ["Se", "2e", 0.5715, 0.25, 0.8431], ["Se", "2e", 0.7277, 0.25, 0.492], ["Se", "2e", 0.9389, 0.25, 0.1785]]}}, "values": {"formation_energy_eV_per_atom": -0.508, "energy_above_hull_meV_per_atom": 216, "cohesive_energy_eV_per_atom": 5.03, "band_gap_eV": 0.0, "states_at_fermi_level_per_eV_per_atom": 0.39, "unenhanced_sommerfeld_coefficient_mJ_per_K2_per_mol_of_atoms": 0.92, "density_g_per_cm3": 9.25, "volume_Å3_per_atom": 21.54, "magnetic_order": "none", "formation_energy_with_spin_orbit_eV_per_atom": -0.494, "band_gap_with_spin_orbit_eV": 0.0, "states_at_fermi_level_with_spin_orbit_per_eV_per_atom": 0.4, "dimensions_of_bonding": 2, "is_polar": false, "nearest_neighbours_Å": {"Pt–Se": 2.46, "Nb–Se": 2.52}, "neighbours": {"Pt1": "3 Se (2 at 2.51 and 1 at 2.56 Å), 3 Nb (1 at 2.68 and 2 at 2.93 Å) and 2 Pt at 2.69 Å [1 more Se at 3.08 Å]", "Pt2": "3 Se (2 at 2.46 and 1 at 2.57 Å), 2 Pt at 2.67 Å and 2 Nb at 2.84 Å", "Nb": "5 Se (1 at 2.52, 2 at 2.67 and 2 at 2.81 Å) and 5 Pt (1 at 2.68, 2 at 2.84 and 2 at 2.93 Å)", "Se1": "2 Pt at 2.46 Å and 1 Nb at 2.52 Å", "Se2": "2 Pt at 2.51 Å (92° apart) and 2 Nb at 2.81 Å", "Se3": "2 Pt at 2.56 and 2.57 Å and 2 Nb at 2.67 Å"}, "shortest_distances_of_other_pairs_Å": {"Nb–Nb": 3.6}, "lowest_mixture_of_other_formulas": [{"formula": "Nb2Pt3Se8", "space_group": "Pbam", "share_of_atoms": 0.774, "formation_energy_eV_per_atom": -0.736, "structure_is_by_analogy": true}, {"formula": "NbPt3", "space_group": "Pmmn", "share_of_atoms": 0.191, "formation_energy_eV_per_atom": -0.726, "structure_is_from": "the Materials Project"}, {"formula": "PtSe2", "space_group": "P-3m1", "share_of_atoms": 0.036, "formation_energy_eV_per_atom": -0.443, "structure_is_from": "the Materials Project"}], "energy_above_that_mixture_meV_per_atom": 216}, "notes_on_the_results": {"notes": ["DFT reaches this structure both by itself and after a learned potential has taken the relaxation's first steps. No distortion of lower symmetry was looked for, except any that an order of spins or orbitals brings, so the crystal may be unstable against one.", "The crystal's relaxation moved far from the starting structure.", "Through its 3 Se, Pt1 shares an edge with 1 Nb, and corners with 3 Pt (Pt–Se–Pt 92 to 116°) and 4 Nb. Through its 3 Se, Pt2 shares edges with 2 Nb, and corners with 3 Pt (Pt–Se–Pt 94 to 116°). Through its 5 Se, Nb shares edges with 3 Pt and 2 Nb, and corners with 4 Pt.", "The strongest bonds, judged by their lengths, form layers, and the shortest contact between those is Se–Se at 3.27 Å.", "No lower state came from starting with parallel or opposed spins."]}, "run_times": {"relaxation_and_ground_state": ["The learned potential PET-MAD, first guess at the structure, which DFT may not use (12 atoms): 12 s on 4 vCPUs (Intel Xeon).", "Our DFT code, r²SCAN+rVV10 single point, 4 runs (12 atoms): from 10 s (120 k-points, light settings) to 26 s (36 k-points, spin-polarised) on 4 vCPUs, summing to 59 s.", "Our DFT code, r²SCAN+rVV10 single point, 10 runs (light settings): from 5 s (12 atoms, 140 k-points) to 70 s (24 atoms, 72 k-points, spin-polarised) on 16 vCPUs, summing to 3.0 min.", "Our DFT code, r²SCAN+rVV10 relaxation, 5 runs (12 atoms): from 15 s (60 k-points, 6 steps) to 65 s (140 k-points, 14 steps) on 16 vCPUs, summing to 2.8 min.", "Our DFT code, r²SCAN+rVV10 single point with band energies (12 atoms, 168 k-points, bands at 255 k-points): 45 s on 16 vCPUs (Intel Xeon).", "Our DFT code, r²SCAN+rVV10 single point with density of states (12 atoms, 80 k-points, 640-point k-mesh for the density of states): 19 s on 16 vCPUs (AMD EPYC).", "Our DFT code, r²SCAN+rVV10+SOC single point with density of states (12 atoms, 80 k-points, 640-point k-mesh for the density of states): 48 s on 16 vCPUs (AMD EPYC).", "Together these used 2.1 vCPU-hours."]}}